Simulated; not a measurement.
{"formula": "Ni3PtCu3", "space_group": "P6_3/m", "property": "relaxed structure and formation energy", "method": {"name": "r²SCAN", "program": "dft", "known_error": "On magnetic metals in our tests, it missed measured formation enthalpies by 0.08 eV per atom and volumes by 2% on average. Its competing phases and elements may have used any of our builds. Put on one zero, their energies agreed within 0.13 meV per atom in nine of ten, but about one magnetic run in fifty ended in another state."}, "notes": ["A learned potential took the relaxation's first steps, and DFT finished it. No distortion of lower symmetry was looked for, except any that an order of spins or orbitals brings, so the crystal may be unstable against one.", "The values with spin–orbit coupling rest on a further run, with no atom moved and the spins started along c. All the others leave it out.", "The hull is built from a list of measured and predicted phases of these elements, in the same method. Most of those were relaxed by a learned potential and then loosely by DFT, which in a few left the potential's cell as it was.", "In our tests the cohesive energies of 22 transition metals missed by 0.4 eV per atom on average, and a compound carries its elements' errors in proportion.", "The states at the Fermi level are averaged over about 0.1 eV.", "The formation energy is relative to ferromagnetic fcc Ni, fcc Pt and fcc Cu.", "Our list of phases has no other structure of this formula, so none was compared.", "r²SCAN can give a metal moments that are too large, or that the real one lacks, and can choose the wrong order."], "structure": {"cell": {"a": 6.705, "c": 4.208}, "sites": [["Ni", "6h", 0.4819, 0.099, 0.25], ["Pt", "2c", "1/3", "2/3", 0.25], ["Cu", "6h", 0.0419, 0.8101, 0.25]], "relaxed_in": "r²SCAN", "before_relaxation": {"source": "a calculated one from the Alexandria database", "space_group": "P6_3/m", "cell": {"a": 6.788, "c": 4.243}, "sites": [["Ni", "6h", 0.4806, 0.0971, 0.25], ["Pt", "2c", "1/3", "2/3", 0.25], ["Cu", "6h", 0.0423, 0.8095, 0.25]]}}, "values": {"formation_energy_eV_per_atom": -0.012, "energy_above_hull_meV_per_atom": 79, "cohesive_energy_eV_per_atom": 4.49, "band_gap_eV": 0.0, "states_at_fermi_level_per_eV_per_atom": 0.83, "unenhanced_sommerfeld_coefficient_mJ_per_K2_per_mol_of_atoms": 1.96, "density_g_per_cm3": 11.39, "volume_Å3_per_atom": 11.7, "magnetic_order": "ferromagnetic", "kind_of_order_is_decided_in_this_method": true, "net_moment_μB_per_formula_unit": 2.12, "formation_energy_with_spin_orbit_eV_per_atom": -0.013, "band_gap_with_spin_orbit_eV": 0.0, "states_at_fermi_level_with_spin_orbit_per_eV_per_atom": 0.8, "dimensions_of_bonding": 3, "is_polar": false, "nearest_neighbours_Å": {"Cu–Cu": 2.48, "Ni–Ni": 2.48, "Ni–Pt": 2.55}, "neighbours": {"Ni": "4 Ni (2 at 2.48 and 2 at 2.56 Å), 5 Cu (1 at 2.52, 1 at 2.53 and 3 at 2.60 Å) and 3 Pt at 2.55 Å [anticuboctahedron]", "Pt": "9 Ni at 2.55 Å and 3 Cu at 2.57 Å [anticuboctahedron]", "Cu": "6 Cu (2 at 2.48 and 4 at 2.55 Å), 5 Ni (1 at 2.52, 1 at 2.53 and 3 at 2.60 Å) and 1 Pt at 2.57 Å [anticuboctahedron]"}, "lowest_mixture_of_other_formulas": [{"formula": "PtCu3", "space_group": "P4/mmm", "share_of_atoms": 0.571, "formation_energy_eV_per_atom": -0.16, "structure_is_by_analogy": true}, {"formula": "Ni", "share_of_atoms": 0.429}], "energy_above_that_mixture_meV_per_atom": 79}, "run_times": {"relaxation_and_ground_state": ["The learned potential PET-OMat, first guess at the structure, which DFT may not use (14 atoms): 8 s on 4 vCPUs (Intel Xeon).", "r²SCAN single point, 7 runs (14 atoms): from 14 s (243 k-points, light settings) to 55 s (270 k-points, spin-polarised, light settings) on 4 vCPUs (Intel Xeon), summing to 4.9 min.", "r²SCAN single point, 9 runs (spin-polarised): from 10 s (14 atoms, 324 k-points, light settings) to 3.4 min (28 atoms, 384 k-points) on 16 vCPUs, summing to 7.9 min.", "r²SCAN relaxation, 2 runs (spin-polarised, 5 steps): 38 s (14 atoms, 324 k-points) and 2.4 min (28 atoms, 120 k-points) on 16 vCPUs (Intel Xeon).", "r²SCAN single point with band energies (14 atoms, 768 k-points, bands at 174 k-points, spin-polarised): 77 s on 16 vCPUs (Intel Xeon).", "r²SCAN single point with density of states (14 atoms, 175 k-points, 1,400-point k-mesh for the density of states, spin-polarised): 23 s on 16 vCPUs (Intel Xeon).", "r²SCAN+SOC single point with density of states (14 atoms, 175 k-points, 1,400-point k-mesh for the density of states): 72 s on 16 vCPUs (Intel Xeon).", "Together these used 4.0 vCPU-hours."]}}